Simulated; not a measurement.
{"formula": "Sc2Ru5AlSi2", "space_group": "P4/mbm", "property": "orbital make-up of the electronic states", "method": {"name": "r²SCAN, with Löwdin's projections of the states", "program": "our DFT code", "known_error": "In our tests on 61 crystals, our DFT code and VASP agreed within 0.05 eV on a centre and 1 point on a share nine times in ten, but another choice of orbitals often changes a share by 10 to 60% of itself, and typically moves a centre by 0.1 eV, or by 0.3 for an early metal's d and 0.7 for a metal's p."}, "notes": ["Our DFT code projects the states on free atoms' orbitals, made orthogonal by Löwdin's method, and our own script averages over energy, so counts and shares are approximate.", "A shell's centre is the mean energy of the middle 80% of its filled states, over all its element's atoms, and its marks are the means around their 10% and 90% points. Its count includes its share of the bonds, so a formally empty shell has one too.", "Energies are from the Fermi level, and states are counted down to −12 eV, or −17 for Sc 3d, Al 3p and Si 3p. A shell may have gaps between its marks, so its centre is a mean and needn't be a level. Weight in a distant band can pull a mark far out, and the centre too.", "Densities of states are of both spins, and are converged to about 5%, except beside narrow peaks and in dips. Those at the Fermi level are averaged over about 0.1 eV, so beside a steep edge they take in its tail.", "The rest of the states lies in shells that aren't named, such as most elements' outer s, or in no orbital, as between the atoms. Most metals' empty p shells aren't projected on, so their neighbours' counts and shares take in part of that weight.", "The d shell of Sc is wide enough to take in part of the neighbours' states, so its weight in the filled states and at the Fermi level can be too high."], "structure": {"cell": {"a": 9.673, "c": 3.157}, "sites": [["Sc", "4g", 0.1715, 0.6715, 0], ["Ru", "2c", 0, 0.5, 0.5], ["Ru", "8j", 0.0694, 0.2037, 0.5], ["Al", "2a", 0, 0, 0], ["Si", "4g", 0.3702, 0.8702, 0]], "relaxed_in": "r²SCAN", "starting_structure": "a calculated one from the Alexandria database"}, "values": {"filled_shells": {"Sc 3d": {"electrons_per_atom": 1.7, "centre_eV": -2.05, "lower_mark_eV": -5.1, "upper_mark_eV": -0.4}, "Ru 4d": {"electrons_per_atom": 7.6, "centre_eV": -2.28, "lower_mark_eV": -4.8, "upper_mark_eV": -0.5}, "Al 3p": {"electrons_per_atom": 2.1, "centre_eV": -2.92, "lower_mark_eV": -5.7, "upper_mark_eV": -0.7}, "Si 3p": {"electrons_per_atom": 2.6, "centre_eV": -4.17, "lower_mark_eV": -6.0, "upper_mark_eV": -1.5}}, "states_at_the_fermi_level_per_eV_per_atom": 0.6, "mean_states_per_eV_per_atom_in_ranges_from_the_fermi_level": {"−1.5 to 0 eV": 1.12, "−0.3 to 0 eV": 0.84, "0 to 0.3 eV": 0.43, "0 to 1.5 eV": 0.29}, "shares_at_the_fermi_level_percent": {"Ru 4d": 72, "Sc 3d": 11, "Si 3p": 4, "Al 3p": 3, "the rest": 10}, "states_at_the_fermi_level_per_eV_per_atom_of_its_element": {"Sc 3d": 0.33, "Ru 4d": 0.87, "Al 3p": 0.18, "Si 3p": 0.11}}, "ground_state": {"method": "r²SCAN", "program": "our DFT code", "energy_above_hull_meV_per_atom": 0, "magnetic_order": "none"}, "notes_on_the_results": {"notes": ["Within 1.5 eV of the Fermi level the density of states, per eV and atom and averaged over about 0.1 eV, is highest (1.47) at −1.15 eV. Within 1.5 eV of the Fermi level it is lowest (0.100) at +1.10 eV."]}, "run_times": {"this_property": ["Our DFT code, r²SCAN single point with density of states (20 atoms, 176 k-points, 1,029-point k-mesh for the density of states): 35 s on 16 vCPUs (AMD EPYC)."]}}